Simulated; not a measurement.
{"material": "amorphous Si₅₇H₃₅C₈ at 2.213 g/cm³", "family": "covalent amorphous films", "design": {"base": "Si", "second": "H", "second_percent": 35, "third": "C", "third_percent": 8, "fourth": null, "fourth_percent": 0, "packing": 102}, "nominal_atomic_percent": {"C": 8.0, "H": 35.0, "Si": 57.0}, "method": "One cell of this glass, which learned potentials quenched from the melt and DFT then relaxed. One cell's values scatter about the glass's. Springs hindered gas molecules from forming while it was hot, and where there is Si they also hinder any O from bonding to C or H. The density is an input. So fast a quench leaves far more dangling bonds than a real film has, and the composition may really crystallise or unmix. VASP then calculated the cells in r²SCAN+rVV10 at one k-point, without spin. A learned potential proposes how the ions follow a strain or a field, and directions in which it slides are pinned. That can leave one cell's modulus a fifth too high. The moduli are Voigt's averages, an upper bound. Neighbours are counted within 0.4 Å of the sum of their covalent radii but not across four-membered rings, and their means are over the atoms other than hydrogen. The mean bond length averages each kind of bond's median, and leaves out bonds to hydrogen. The formation energy is from the elements' crystals and molecules, with no correction. The electrons' responses are plain r²SCAN's. The spectrum is of independent electrons on a finer mesh, with the empty bands raised by HSE06's shift. The index is at 633 nm, from ε∞ in a finite field, with that spectrum's dispersion.", "check_against_measurements": {"summary": "Against measurements on deposited films, at their measured densities, this method's mean error, and its root-mean-square error in a change, were: Young's modulus 15% high and 31% (9 cases, and 4 with no value); index 31% high and 76% (10 cases, and 7 with no value); dielectric constant κ 4% low and 23% (13 cases, and 1 with no value). Over amorphous materials of all sorts, they were 1% high and 2% for 50 bond lengths, and 1% high and 13% for 53 coordination numbers. The index did no better than predicting no change. No formation energy or thermal conductivity was compared.", "properties": {"Young's modulus": {"bar": "missed, with an error in a change of 31%, against a bar of 22% and 143% for predicting no change", "least_change_taken_as_resolved": "37%"}, "dielectric constant κ": {"bar": "missed, with an error in a change of 23%, against a bar of 15% and 40% for predicting no change", "least_change_taken_as_resolved": "27%"}, "mean bond length": {"bar": "missed, with an error in a change of 2.7% among films, against a bar of 2% and 22% for predicting no change", "least_change_taken_as_resolved": "4%"}, "mean coordination number": {"bar": "missed, with an error in a change of 13% (15% among films), against a bar of 10% and 69% for predicting no change", "least_change_taken_as_resolved": "17%"}}, "failed": {"refractive index": "an error in a change of 76%, against a bar of 3.5% and 18% for predicting no change"}}, "caution": "Some of these results are doubtful; see the notes after them.", "atoms_in_the_cell": {"C": 10, "H": 46, "Si": 75}, "density_g_per_cm3": 2.213, "youngs_modulus_gpa": 94.628, "mean_coordination": 4.0, "mean_bond_length_angstrom": 2.29, "formation_energy_ev_per_atom": 0.142, "pressure_gpa": 6.309, "static_dielectric_constant": 14.191, "refractive_index": 3.281, "bulk_modulus_gpa": 72.351, "shear_modulus_gpa": 36.906, "electronic_dielectric_constant": 12.637, "hse06_gap_between_levels_at_gamma_ev": 0.568, "failures": [], "structure_from_the_learned_potential": {"cubic_cell_side_angstrom": 11.948, "positions_angstrom": {"C": [[7.273, 2.003, 8.524], [9.002, 9.441, 0.421], [8.179, 3.667, 10.878], [10.407, 0.214, 9.424], [7.456, 10.762, 9.269], [11.273, 3.431, 8.453], [7.717, 3.007, 0.215], [9.923, 0.525, 10.822], [7.486, 5.938, 8.45], [6.689, 6.103, 11.858]], "H": [[6.323, 8.43, 1.182], [8.092, 5.182, 8.938], [8.203, 0.455, 1.243], [8.079, 2.677, 8.241], [7.529, 1.538, 9.473], [11.389, 0.644, 9.219], [0.604, 11.039, 7.316], [6.883, 11.424, 9.913], [7.421, 6.864, 11.623], [2.296, 3.852, 9.605], [6.735, 3.379, 0.514], [9.932, 1.563, 6.942], [8.104, 3.96, 6.641], [10.38, 4.29, 6.079], [6.291, 5.684, 10.938], [10.5, 11.09, 9.283], [10.243, 3.51, 8.117], [6.541, 8.45, 10.396], [7.356, 6.769, 9.14], [9.474, 1.512, 10.869], [9.003, 10.485, 0.713], [11.356, 3.869, 9.446], [3.24, 0.864, 0.812], [7.365, 3.743, 10.162], [8.268, 9.294, 11.577], [10.226, 2.695, 1.11], [11.522, 2.377, 8.537], [8.996, 3.138, 10.394], [9.721, 0.6, 8.676], [5.286, 0.552, 8.902], [7.141, 5.321, 0.498], [9.151, 11.772, 11.133], [8.679, 8.839, 1.266], [11.03, 9.479, 10.535], [10.055, 5.725, 8.027], [8.128, 10.161, 9.866], [9.105, 6.538, 10.413], [7.437, 8.325, 7.587], [8.056, 6.304, 7.607], [6.789, 10.102, 8.726], [9.441, 9.213, 8.792], [7.221, 1.224, 7.768], [8.526, 4.679, 11.039], [7.613, 1.932, 0.081], [5.894, 6.545, 0.492], [8.035, 11.349, 8.565]], "Si": [[7.707, 10.046, 3.337], [8.722, 3.016, 3.791], [5.482, 2.076, 5.93], [7.069, 11.638, 1.826], [10.377, 8.892, 7.696], [4.397, 11.665, 8.049], [3.854, 8.174, 7.456], [9.525, 5.654, 1.52], [7.82, 6.422, 2.982], [11.173, 6.69, 8.095], [9.86, 10.461, 5.923], [11.337, 0.554, 0.086], [0.57, 8.485, 1.165], [10.627, 8.787, 11.781], [11.323, 5.294, 2.921], [4.65, 0.983, 0.339], [0.065, 3.146, 3.44], [5.509, 11.681, 5.985], [4.099, 10.158, 2.171], [8.779, 6.78, 5.06], [0.238, 6.204, 10.222], [1.777, 9.775, 9.842], [2.941, 6.303, 3.04], [3.806, 6.965, 11.0], [6.509, 2.747, 4.011], [4.449, 2.713, 10.736], [0.778, 2.492, 11.782], [5.854, 5.196, 7.942], [1.941, 9.188, 4.488], [10.406, 1.541, 3.931], [3.973, 9.728, 9.119], [5.424, 1.255, 2.626], [1.065, 6.19, 1.667], [3.707, 4.744, 11.778], [0.546, 9.681, 7.95], [1.761, 8.299, 6.581], [5.188, 7.96, 5.605], [3.989, 6.312, 8.766], [8.996, 3.433, 1.513], [11.861, 8.626, 3.467], [4.297, 11.648, 3.986], [2.394, 1.493, 10.407], [3.339, 3.154, 5.031], [2.497, 1.039, 8.12], [6.097, 4.965, 3.555], [1.648, 7.829, 11.036], [10.784, 11.91, 2.345], [1.444, 11.476, 11.323], [3.603, 2.758, 2.773], [1.118, 2.83, 5.461], [1.969, 10.384, 1.335], [0.563, 4.17, 7.244], [8.993, 4.506, 5.58], [2.101, 11.482, 4.738], [4.326, 4.785, 2.058], [4.123, 8.265, 3.514], [7.577, 10.642, 5.556], [1.559, 2.121, 1.99], [0.643, 6.281, 6.257], [10.21, 6.575, 11.398], [5.157, 5.661, 5.652], [11.064, 6.811, 4.611], [6.433, 8.225, 2.652], [10.057, 10.048, 3.568], [5.683, 2.988, 8.691], [1.334, 4.764, 11.733], [5.209, 8.894, 10.868], [2.564, 4.559, 8.312], [1.01, 0.722, 6.383], [1.087, 11.939, 2.758], [10.679, 0.647, 6.047], [7.379, 8.422, 6.112], [5.485, 10.732, 0.391], [2.84, 5.44, 5.224], [3.77, 2.796, 7.39]]}}, "structure_relaxed_by_dft": {"cubic_cell_side_angstrom": 11.948, "positions_angstrom": {"C": [[7.276, 2.003, 8.541], [9.005, 9.473, 0.482], [8.41, 3.578, 10.851], [10.419, 0.348, 9.4], [7.41, 10.787, 9.259], [11.324, 3.443, 8.398], [7.744, 3.003, 0.154], [9.882, 0.334, 10.82], [7.458, 6.098, 8.521], [6.722, 6.049, 11.763]], "H": [[6.338, 8.453, 1.068], [8.052, 5.432, 9.141], [8.177, 0.462, 1.209], [8.104, 2.643, 8.23], [7.58, 1.458, 9.434], [11.399, 0.826, 9.327], [0.618, 11.027, 7.367], [6.853, 11.435, 9.935], [7.324, 6.9, 11.463], [2.432, 3.873, 9.476], [6.769, 3.464, 0.341], [9.893, 1.57, 6.922], [8.127, 3.994, 6.664], [10.389, 4.318, 6.005], [6.322, 5.544, 10.882], [10.551, 11.277, 9.038], [10.294, 3.417, 8.04], [6.509, 8.479, 10.369], [7.263, 7.012, 9.084], [9.183, 1.151, 11.003], [9.013, 10.497, 0.846], [11.352, 3.948, 9.367], [3.184, 0.844, 0.733], [7.678, 3.762, 10.066], [8.292, 9.385, 11.604], [10.197, 2.637, 1.135], [11.659, 2.42, 8.561], [9.189, 2.929, 10.45], [9.749, 0.871, 8.721], [5.251, 0.523, 8.98], [7.326, 5.352, 0.383], [9.327, 11.367, 11.014], [8.659, 8.804, 1.271], [11.066, 9.519, 10.616], [9.868, 5.713, 8.237], [7.946, 10.037, 9.827], [9.046, 6.605, 10.494], [7.55, 8.41, 7.532], [8.06, 6.353, 7.655], [6.722, 10.275, 8.588], [9.485, 9.505, 8.967], [7.09, 1.283, 7.739], [8.883, 4.541, 11.045], [7.56, 1.931, 0.047], [5.914, 6.393, 0.451], [8.116, 11.373, 8.677]], "Si": [[7.695, 10.034, 3.315], [8.713, 2.983, 3.811], [5.305, 1.972, 5.802], [7.049, 11.622, 1.78], [10.283, 8.975, 7.851], [4.36, 11.668, 8.097], [3.811, 8.182, 7.406], [9.57, 5.602, 1.521], [7.867, 6.412, 2.91], [10.924, 6.741, 8.177], [9.796, 10.445, 5.971], [11.296, 0.522, 0.07], [0.592, 8.483, 1.205], [10.639, 8.817, 11.852], [11.355, 5.284, 2.949], [4.622, 1.001, 0.389], [0.105, 3.131, 3.452], [5.452, 11.594, 6.026], [4.042, 10.106, 2.246], [8.742, 6.806, 5.004], [0.151, 6.249, 10.246], [1.73, 9.789, 9.837], [2.962, 6.216, 3.194], [3.767, 6.973, 10.949], [6.496, 2.742, 4.033], [4.422, 2.735, 10.796], [0.69, 2.5, 11.716], [5.882, 5.244, 8.011], [1.909, 9.161, 4.512], [10.428, 1.536, 3.965], [3.923, 9.71, 9.108], [5.42, 1.191, 2.696], [1.129, 6.192, 1.734], [3.657, 4.77, 11.759], [0.519, 9.652, 7.932], [1.688, 8.219, 6.576], [5.188, 7.935, 5.598], [3.948, 6.329, 8.716], [8.974, 3.394, 1.522], [11.846, 8.647, 3.552], [4.249, 11.612, 4.041], [2.351, 1.533, 10.367], [3.42, 2.966, 4.857], [2.503, 1.092, 8.087], [6.14, 4.964, 3.519], [1.605, 7.845, 11.036], [10.781, 11.911, 2.36], [1.446, 11.502, 11.315], [3.594, 2.753, 2.574], [1.233, 2.836, 5.437], [1.958, 10.377, 1.328], [0.587, 4.201, 7.171], [8.979, 4.53, 5.564], [2.044, 11.465, 4.747], [4.345, 4.81, 2.014], [4.25, 8.156, 3.463], [7.541, 10.685, 5.516], [1.518, 2.112, 1.903], [0.387, 6.332, 6.437], [10.169, 6.623, 11.456], [5.305, 5.637, 5.669], [11.032, 6.807, 4.628], [6.479, 8.194, 2.538], [10.038, 10.059, 3.603], [5.76, 3.061, 8.898], [1.273, 4.781, 11.73], [5.175, 8.894, 10.863], [2.626, 4.56, 8.118], [0.996, 0.77, 6.371], [1.082, 11.941, 2.748], [10.668, 0.619, 6.085], [7.376, 8.446, 6.058], [5.401, 10.708, 0.428], [3.046, 5.233, 5.373], [3.98, 2.782, 7.511]]}}, "notes_on_the_results": {"known_limit": "A later test found that the cells of amorphous Si₅₇H₃₅C₈ at 2.213 g/cm³ (a packing of 102) have partly unmixed. On average, Si is 91% of the atoms in a cell's richer half and 34% in the other, where a random mix would give about 64% and 50%. The means over the cells may therefore depend on their size, and needn't be a uniform film's. "}, "run_times": ["melt and quenches on learned NEPs in LAMMPS, and an anneal on PET-MAD-S 1.6, 6 runs (131 to 132 atoms): 5,838 to 6,017 s each on 4 vCPUs (AMD EPYC).", "r²SCAN+rVV10 relaxation in VASP, 6 runs (131 to 132 atoms): 565 to 2,003 s each on 16 vCPUs (AMD EPYC).", "r²SCAN response to a field in VASP, with no result: 111 s on 16 vCPUs (AMD EPYC).", "r²SCAN+rVV10 elastic constants in VASP, 6 runs (131 to 132 atoms): 664 to 1,600 s each on 16 vCPUs (AMD EPYC, Intel Xeon).", "HSE06 levels in VASP, 4 runs (131 to 132 atoms): 90 to 124 s each on 16 vCPUs (AMD EPYC, Intel Xeon).", "r²SCAN optical spectrum in VASP, 4 runs (131 to 132 atoms): 415 to 835 s each on 16 vCPUs (AMD EPYC, Intel Xeon).", "r²SCAN response to a field in VASP, 3 runs (131 to 132 atoms): 1,299 to 3,548 s each on 16 vCPUs (AMD EPYC).", "r²SCAN+rVV10 force constants in VASP, 3 runs (131 to 132 atoms): 480 to 1,042 s each on 16 vCPUs (AMD EPYC, Intel Xeon)."]}